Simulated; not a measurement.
{"formula": "Pr2Mn3Sb4S12", "space_group": "P-1", "property": "surface energy and band edges", "of": {"face": "(0 0 1)", "terminations": ["Sb (out of SbS), with S at 1.19 Å, S at 1.90 Å, S at 3.04 Å, Sb at 3.24 Å, Pr at 3.73 Å, S at 4.15 Å, S at 5.13 Å, Mn at 5.40 Å, S at 5.67 Å, S at 6.65 Å, Pr at 7.07 Å, Sb at 7.56 Å, S at 7.76 Å, S at 8.89 Å, S at 9.61 Å, Mn at 10.00 Å, SbS at 10.84 Å and SbS at 11.98 Å beneath it as cut", "Mn, with S (out of SbS) at 0.87 Å and SbS at 1.97 Å beneath it as cut"]}, "method": {"name": "r²SCAN on a slab", "program": "our DFT code", "known_error": "Magnets with a gap are untested, and on ten faces of other crystals ionisation energies were on average 0.8 eV too low in r²SCAN and 0.4 eV off in HSE06, and up to 1.7 and 1.1 too low."}, "notes": ["The slab was started in the crystal's magnetic order, and no other was tried at the face.", "The band edges are the crystal's own, and leave out the face's states in the gap, which either side may hold.", "The moments are sizes, for each element's outermost atoms, however deep those lie. Each is within a sphere whose radius is about 0.4 of its atom's shortest bond, so a change in that bond at the face changes the value by that alone.", "The cut isn't flat, but goes round some atoms.", "The cut breaks 5.1 Mn–S (2.50 to 2.68 Å) and 2.5 Sb–S (2.77 Å) bonds per nm², besides 2.5 Mn–S (3.12 Å) and 2.5 Sb–S (3.14 Å) contacts, for the two new faces together.", "The slab's two sides differ, so its energy and stress are their means, and any pair of numbers is in the order of the terminations.", "The slab's atoms weren't shaken in DFT, so any distortion that orders the orbitals at the face may have been missed. In our tests with a U on six faces whose ions have a choice of orbitals, shaking lowered two surface energies, by 12 and 23%.", "The band edges leave out the 4f levels of Pr, which may really lie in the gap and set the ionisation energy or the affinity.", "The slab is bare and stoichiometric. A learned potential (PET-OMat) chose its cut and starting positions, from which r²SCAN relaxed it, with its middle held. A reconstruction may have been missed.", "The values leave out spin–orbit coupling.", "The remaining notes are on the crystal's structure and ground state.", "Pr is calculated as trivalent, with its 4f electrons held in the core, so their moment and levels are left out. Its PAW file is pslibrary's, regenerated with an added f projector that was set by agreement with VASP.", "The ground state's values with spin–orbit coupling are our DFT code's without it, plus the changes that VASP finds in r²SCAN, since our DFT code can't add it with our PAW files that hold 4f electrons in the core.", "r²SCAN can choose the wrong magnetic order, or give one to a crystal that really has none."], "caution": "The crystal's structure or ground state is in some doubt; see the notes after the results.", "values": {"mean_surface_energy_J_per_m2": 0.38, "ionisation_energy_eV": [4.27, 4.55], "electron_affinity_eV": [3.04, 3.32], "empty_surface_states_below_conduction_bottom_eV": 0.79, "mean_tensile_surface_stress_averaged_over_directions_N_per_m": 0.0, "outer_atoms_move_out_from_slab_middle_A": [{"Sb": -0.12}, {"Mn": -0.55}], "moment_within_spheres_of_topmost_atoms_μB": [{"Mn": 4.27}, {"Mn": 3.95}], "their_moment_within_spheres_in_the_crystal_μB": [{"Mn": 4.25}, {"Mn": 4.24}]}, "structure": {"cell": {"a": 3.925, "b": 10.238, "c": 12.189, "alpha": 93.56, "beta": 98.19, "gamma": 100.91}, "sites": [["Pr", "2i", 0.1187, 0.3441, 0.861], ["Mn", "1a", 0, 0, 0], ["Mn", "2i", 0.2297, 0.9952, 0.3831], ["Sb", "2i", 0.2702, 0.7378, 0.8199], ["Sb", "2i", 0.4735, 0.6653, 0.4494], ["S", "2i", 0.0953, 0.4722, 0.6493], ["S", "2i", 0.136, 0.0842, 0.1967], ["S", "2i", 0.1847, 0.8629, 0.5442], ["S", "2i", 0.2633, 0.439, 0.1038], ["S", "2i", 0.4139, 0.8223, 0.0224], ["S", "2i", 0.4864, 0.195, 0.709]], "relaxed_in": "r²SCAN", "starting_structure": "a measured one from the Crystallography Open Database", "slab": {"atoms": 84, "thickness_A": 24.0, "surface_cell": {"a": 7.85, "b": 10.24, "gamma": 100.9}}}, "ground_state": {"method": "r²SCAN", "program": "our DFT code", "energy_above_hull_meV_per_atom": 9, "magnetic_order_without_4f_moments": "antiferromagnetic"}, "notes_on_the_results": {"notes": ["A calculation of the band edges in HSE06 failed.", "The remaining notes are on the crystal's structure and ground state.", "The crystal's relaxation began in space group C2/m with 21 atoms in the primitive cell, and didn't keep that symmetry.", "Without a U, the gap in r²SCAN of a compound with moments on an open d shell can be several times too narrow."]}, "run_times": {"this_property": ["The learned potential PET-OMat, first guess at the structure, which DFT may not use (42 atoms): 8 s on 4 vCPUs (AMD EPYC).", "The learned potential PET-OMat, screening and relaxations of candidate slabs, 4 runs: from 1.9 min (at most 96 atoms, 1 face) to 10 min (at most 200 atoms, 9 faces) on 16 vCPUs (AMD EPYC), summing to 21 min.", "Our DFT code, r²SCAN relaxation in a fixed cell, 5 runs (spin-polarised, cell with vacuum): from 79 s (42 atoms, 6 k-points, 7 steps) to 9.7 min (126 atoms, 6 k-points, 8 steps) on 16 vCPUs (AMD EPYC), summing to 24 min.", "Our DFT code, r²SCAN relaxation in a fixed cell (252 atoms, 1 k-point, spin-polarised, cell with vacuum, 7 steps): 3.9 min on 32 vCPUs (AMD EPYC).", "Our DFT code, r²SCAN single point, 17 runs (spin-polarised): from 17 s (42 atoms, 18 k-points) to 6.1 min (126 atoms, 6 k-points, cell with vacuum) on 16 vCPUs, summing to 34 min.", "Our DFT code, r²SCAN single point, 2 runs (spin-polarised, cell with vacuum): 6.8 min (252 atoms, 4 k-points) and 27 min (126 atoms, 28 k-points) on 32 vCPUs (Intel Xeon).", "Our DFT code, r²SCAN single point with band energies (252 atoms, 4 k-points, bands at 8 k-points, spin-polarised, cell with vacuum): 26 min on 32 vCPUs (Intel Xeon).", "Our DFT code, r²SCAN single point with band energies, 3 runs (spin-polarised): from 21 s (42 atoms, 12 k-points, bands at 1 k-point) to 11 min (126 atoms, 8 k-points, bands at 17 k-points, cell with vacuum) on 16 vCPUs (AMD EPYC), summing to 15 min.", "Our DFT code, HSE06 single point with band energies (42 atoms, 6 k-points, bands at 3 k-points, spin-polarised): 16 min on 32 vCPUs (AMD EPYC).", "Our DFT code, HSE06 single point, out of memory, 2 runs (spin-polarised, cell with vacuum): 10 s (168 atoms, 1 k-point) and 19 s (84 atoms, 6 k-points) on 16 vCPUs (AMD EPYC).", "Our DFT code, HSE06 single point, unfinished (42 atoms, 6 k-points, spin-polarised, cell with vacuum): 10 h on 16 vCPUs (AMD EPYC).", "Together these used 228 vCPU-hours.", "These runs were for 4 cuts of its faces together."]}}